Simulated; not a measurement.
{"formula": "RuRhCuGe", "space_group": "F-43m", "property": "orbital make-up of the electronic states", "method": {"name": "r²SCAN, with Löwdin's projections of the states", "program": "our DFT code", "known_error": "In our tests on 61 crystals, our DFT code and VASP agreed within 0.05 eV on a centre and 1 point on a share nine times in ten, but another choice of orbitals often changes a share by 10 to 60% of itself, and typically moves a centre by 0.1 eV, or by 0.3 for an early metal's d and 0.7 for a metal's p."}, "notes": ["Our DFT code projects the states on free atoms' orbitals, made orthogonal by Löwdin's method, and our own script averages over energy, so counts and shares are approximate.", "A shell's centre is the mean energy of the middle 80% of its filled states, over all its element's atoms, and its marks are the means around their 10% and 90% points. Its count includes its share of the bonds, so a formally empty shell has one too.", "Energies are from the Fermi level, and states are counted down to −12 eV, or −17 for Ge 4s and Ge 4p. A shell may have gaps between its marks, so its centre is a mean and needn't be a level. Weight in a distant band can pull a mark far out, and the centre too.", "Densities of states are of both spins, and are converged to about 5%, except beside narrow peaks and in dips. Those at the Fermi level are averaged over about 0.1 eV, so beside a steep edge they take in its tail.", "The rest of the states lies in shells that aren't named, such as most elements' outer s, or in no orbital, as between the atoms. Most metals' empty p shells aren't projected on, so their neighbours' counts and shares take in part of that weight."], "values": {"filled_shells": {"Ru 4d": {"electrons_per_atom": 7.6, "centre_eV": -2.32, "lower_mark_eV": -5.2, "upper_mark_eV": -0.3}, "Rh 4d": {"electrons_per_atom": 8.4, "centre_eV": -2.73, "lower_mark_eV": -5.2, "upper_mark_eV": -0.6}, "Cu 3d": {"electrons_per_atom": 9.7, "centre_eV": -2.81, "lower_mark_eV": -4.4, "upper_mark_eV": -1.2}, "Ge 4s": {"electrons_per_atom": 1.3, "centre_eV": -9.75, "lower_mark_eV": -10.8, "upper_mark_eV": -4.6}, "Ge 4p": {"electrons_per_atom": 2.8, "centre_eV": -4.51, "lower_mark_eV": -6.5, "upper_mark_eV": -1.7}}, "states_at_the_fermi_level_per_eV_per_atom": 0.98, "mean_states_per_eV_per_atom_in_ranges_from_the_fermi_level": {"−1.5 to 0 eV": 1.09, "−0.3 to 0 eV": 1.18, "0 to 0.3 eV": 0.58, "0 to 1.5 eV": 0.33}, "shares_at_the_fermi_level_percent": {"Ru 4d": 49, "Rh 4d": 25, "Cu 3d": 18, "Ge 4p": 3, "Ge 4s": 1, "the rest": 5}, "states_at_the_fermi_level_per_eV_per_atom_of_its_element": {"Ru 4d": 1.92, "Rh 4d": 0.96, "Cu 3d": 0.69, "Ge 4s": 0.031, "Ge 4p": 0.12}}, "structure": {"cell": {"a": 5.93}, "sites": [["Ru", "4a", 0, 0, 0], ["Rh", "4b", 0.5, 0.5, 0.5], ["Cu", "4c", 0.25, 0.25, 0.25], ["Ge", "4d", 0.75, 0.75, 0.75]], "relaxed_in": "r²SCAN", "starting_structure": "a calculated one from the Alexandria database"}, "ground_state": {"method": "r²SCAN", "program": "our DFT code", "energy_above_hull_meV_per_atom": 91, "magnetic_order": "none"}, "notes_on_the_results": {"notes": ["Within 1.5 eV of the Fermi level the density of states, per eV and atom and averaged over about 0.1 eV, is highest (1.49) at −1.30 eV. It stays above half of that from −2.48 to −1.12 eV, which reaches beyond those 1.5 eV. Within 1.5 eV of the Fermi level it is lowest (0.18) at +1.00 eV."]}, "run_times": {"this_property": ["Our DFT code, r²SCAN single point with density of states (4 atoms, 10×10×10 k-mesh, 19×19×19 k-mesh for the density of states): 17 s on 4 vCPUs (AMD EPYC)."]}}